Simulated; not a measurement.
{"title": "HF replacing NH₂ on (*N)₂(*NH)Ge(NH₂), on β-Si₃N₄(0001) with 6.0 NH₂ and 6.0 NH per nm²", "sort": "exchange of an end group", "process": "chemical etching, by neutral molecules or atoms in a vacuum, with no ions, light or solvent", "equation": "(*N)₂(*NH)Ge(NH₂) + HF(g) → (*N)₂(*NH)GeF + NH₃(g)", "notation": "A star marks an atom that is bound to the rest of the solid, a dot a dangling bond, and (g) one molecule or atom in the gas.", "surface": "β-Si₃N₄(0001) with 6.0 NH₂ and 6.0 NH per nm². Ge took the place of the reacting Si atom.", "molecules": ["HF, hydrogen fluoride"], "series": [{"series": "A molecule breaks one of a surface atom's bonds (the proton's relay: none; the surface: β-Si₃N₄(0001) with 6.0 NH₂ and 6.0 NH per nm²; the site: 1; the bond: to NH₂; the atom's end groups: (NH₂); the atom's bonds to the solid: 3; the reacting element: Ge)", "what_changes": "the etchant", "here": "HF"}, {"series": "A molecule breaks one of a surface atom's bonds (the etchant: HF; the surface: β-Si₃N₄(0001) with 6.0 NH₂ and 6.0 NH per nm²; the site: 1; the bond: to NH₂; the atom's end groups: (NH₂); the atom's bonds to the solid: 3; the reacting element: Ge)", "what_changes": "the proton's relay", "here": "none"}, {"series": "A molecule breaks one of a surface atom's bonds (the etchant: HF; the proton's relay: none; the surface: β-Si₃N₄(0001) with 6.0 NH₂ and 6.0 NH per nm²; the site: 1; the bond: to NH₂; the atom's end groups: (NH₂); the atom's bonds to the solid: 3)", "what_changes": "the reacting element", "here": "Ge"}], "method": {"slab": "The slab was cut from the bulk crystal, with five atomic planes. Its lowest layers are held at the bulk's places, and their cut bonds are capped with H. Its top was annealed with the learned potential PET-MAD-S 1.6, and r²SCAN+rVV10 then chose among several forms. For this record DFT relaxed all but the 60 held atoms of the slab's 159 (GeSi₄₄N₆₉H₄₅), in a periodic cell of 13.16 by 13.16 Å at 120° (1.50 nm²) that is 25 Å high. The cell's sides and the held atoms' places were set beforehand, with our DFT code, another plane-wave PAW code.", "dft": "Plane-wave PAW DFT in VASP 6.6.1, with a cutoff of 500 eV, the Γ point alone, Gaussian smearing of 0.01 eV and a dipole correction. Each gas is one molecule in a box, at the same cutoff. The PAW datasets are VASP's F_GW_new, Ge_d, H_GW, N_GW_new and Si, whose projectors are applied in real space on slabs. Structures were converged on r²SCAN+rVV10's own forces, to 0.03 eV/Å unless a doubt says otherwise, by our optimiser, in which a learned potential only chooses the next point. Each energy is then a single point from a fresh start, with its total moment held at a whole number. Where a closed shell on a slab had orbitals that polarise easily, or a narrow gap, a start with opposed moments was tried too, and a triplet if that won, if the gap was narrow or, in r²SCAN+rVV10, if one atom had filled and empty levels close together. A molecule with a small gap was tried at other total moments. Other methods began from r²SCAN+rVV10's moments, and on a slab kept an open shell's total. The lowest state is given, and that search can miss a lower one. The values in HSE06-D3(BJ), rev-vdW-DF2 and RPBE are such single points on r²SCAN+rVV10's structures, and not those methods' own minima or saddles. RPBE has no dispersion term, so can put a state that dispersion binds, as it does a large adsorbed molecule, far too high. Short launches in RPBE start each run, seed its spins, and print the charges of r²SCAN+rVV10's orbitals, which they then hold still. Their energies and forces, of which VASP can warn, aren't used. HSE06's exact exchange is on VASP's coarser grid (PRECFOCK = Fast), which by an estimate puts about 1% of such cases off by 0.02 to 0.05 eV, or over 10% of a small value.", "search": "Paths were searched with the potential PET-MAD (PET-MAD-S 1.6, learned from r²SCAN without spin), with D3(BJ) added. From 1 choice of reacting atoms it relaxed 159 poses with the bonds half made, tried to climb from 9 of them to saddles, and drove the bonds from 16 other starts, and found 25 paths, repeats included. 3 of the lowest paths were then tried in DFT. The record gives one that runs downhill from the gas if there is one, and otherwise the lowest, preferring those without side reactions. Each saddle has a negative curvature in DFT, and was followed down on both sides. A lower path, or another reaction altogether, may exist. Any barrier between the gas and the path's start wasn't searched for in DFT. Beside those counts, a second search from 27 new starts, with another learned potential, offered DFT one further path. The lowest product was also sought by a second search, from new starts. Adsorbed forms were then sought again, by 113 relaxations on PET-MAD, this time also keeping those in which a proton passes to a base. Some began on the nearby NH₂ groups, which was only tried for hydrogen halides. DFT relaxed 2 of the new forms.", "clusters": "A value “on a cluster” is the slab's in HSE06-D3(BJ), plus the named method's less HSE06-D3(BJ)'s on H9FGeN4, which is cut from each structure around the reacting atoms, with H on its 5 cut bonds. A gas is its own cluster. Those runs are PySCF's, all-electron and scalar-relativistic (X2C), with density fitting and no counterpoise correction. The functionals are in x2c-TZVPPall with added diffuse functions, and the VV10 and rVV10 terms are evaluated on densities that were converged without them. CCSD(T) is on restricted Hartree–Fock orbitals in x2c-TZVPPall, with a frozen core, and without the empty natural orbitals that MP2 and HSE06 hardly fill. MP2 adds those orbitals and the step to x2c-QZVPPall with diffuse functions, without extrapolating. Whatever the cluster leaves out, such as most of a molecule's binding by dispersion, stays the hybrid's. As a test of the cut, the change from r²SCAN+rVV10 to HSE06-D3(BJ) in the reaction energy differs by 0.04 eV between cluster and slab, or 6% of that value. In six steps of deposition, ωB97M-V's values on a cluster lay a mean 0.07 eV (6%) from its values on the whole slab in our DFT code, mostly binding more, and 0.19 eV (25%) for one adsorption.", "zero_point_terms": "They are harmonic, from the vibrations of 10 atoms at and around the reacting bonds, with all the others held. DFT's are from central differences of 0.03 Å, which soften the turning of an X–H, so that a free H₂'s or HF's reads up to about 200i cm⁻¹. "}, "known_errors": ["Where 17 saddles from the same search were set against experiments, mostly for small molecules on silicon and metals, r²SCAN+rVV10's energy from the gas was off by 0.38 eV on average (70% of their mean size), and too low in 16. Against seven measured activation energies of eliminations from silanes, halodisilanes and germanes in the gas, r²SCAN+rVV10 with zero-point terms was off by 0.18 eV on average (8%), and missed our mark on the changes between like reactions (0.28 eV off, or about 100% of their mean size). On those molecules ωB97M-V (7%) and CCSD(T) (5%) met our marks. The highest step of one atom's removal didn't predict the measured activation energies of eight whole etches of Si and SiO₂, and missed our mark. Three of those, all by halogens or their atoms, had a stage for which no path to a stable product was found, and the other five were off by 0.8 eV on average (about 80%). These checks, and any counts of repeated searches, are from calculations in our DFT code, another code. The quickest 26 of 28 steps that were searched afresh in both codes had the same sort of outcome, though in one a search found only a part of the path. Their r²SCAN+rVV10 barriers and other energies differed by a mean 0.018 eV (under 2%), and by at most 0.05 eV but for two reaction energies (0.13 and 0.28 eV), whose searches probably found different products. The other 2 weren't compared.", "In a random 44 steps with a whole barrier, a harder search from another seed moved that by a mean 0.04 eV (3%), and lowered no highest saddle by over 0.05 eV, but in two it found only a barrier 0.3 or 0.5 eV (5 or 48%) higher. Of eight with a partial or stray path, it lowered one by 1.05 eV (75% of those barriers' mean). Of 11 with no barrier, it gave a saddle in one. ", "Energies are electronic ones, extrapolated to no smearing, with no zero-point, thermal or entropy terms and no spin–orbit coupling. They hold for this slab and coverage, and the slab's size wasn't varied for this case.", "A lower adsorbed form may still lie nearby. "], "doubts": ["The crystal's own narrow channels run straight through the slab, to its held back.", "Some of these results are doubtful; see the notes after them."], "reacting_bonds": {"mechanism_searched": "The reacting Ge atom gains F, and the N atom from which it parts gains H.", "site_and_mechanism": "directly", "bonds_to_form": ["Ge85–F160", "N133–H161"], "bonds_to_break": ["F160–H161", "Ge85–N133"]}, "outcome": "One saddle was found on the path.", "values": [{"quantity": "barrier, for a later part of the step", "definition": "The energy of the saddle less that of the adsorbed complex. The path itself starts 0.67 eV above the latter, and no barrier between those two was calculated.", "eV": {"r²SCAN+rVV10": 0.92, "CCSD(T) on a cluster": 1.08, "HSE06-D3(BJ)": 1.09, "rev-vdW-DF2": 0.95, "RPBE": 1.13, "ωB97M-V on a cluster": 0.97}, "agreement": "The slab's 3 methods with dispersion span 0.17 eV, or 18% of r²SCAN+rVV10's value.", "zero_point_term_to_add_eV": {"r²SCAN+rVV10": 0.06}}, {"quantity": "saddle's energy from the gas, for a later part of the step", "definition": "The energy of the saddle less that of the reactants apart. It's negative where the saddle lies below the gas's level.", "eV": {"r²SCAN+rVV10": 0.1, "CCSD(T) on a cluster": 0.45, "HSE06-D3(BJ)": 0.35, "rev-vdW-DF2": 0.19, "RPBE": 0.61, "ωB97M-V on a cluster": 0.29}, "agreement": "The slab's 3 methods with dispersion agree on the sign, and span 0.25 eV. RPBE, without dispersion, has the same sign as r²SCAN+rVV10.", "zero_point_term_to_add_eV": {"r²SCAN+rVV10": 0.13}}, {"quantity": "reverse barrier, for a part of the step", "definition": "The energy of the saddle less that of the path's end.", "eV": {"r²SCAN+rVV10": 1.09, "CCSD(T) on a cluster": 1.29, "HSE06-D3(BJ)": 1.21, "rev-vdW-DF2": 1.08, "RPBE": 1.47, "ωB97M-V on a cluster": 1.18}, "agreement": "The slab's 3 methods with dispersion span 0.13 eV, or 12% of r²SCAN+rVV10's value.", "zero_point_term_to_add_eV": {"r²SCAN+rVV10": 0.05}}, {"quantity": "adsorption energy", "definition": "The energy of the adsorbed complex less that of the reactants apart. It's negative where the gas binds, before it reacts. Only places near the reacting sites were searched.", "eV": {"r²SCAN+rVV10": -0.81, "CCSD(T) on a cluster": -0.63, "HSE06-D3(BJ)": -0.74, "rev-vdW-DF2": -0.75, "RPBE": -0.52, "ωB97M-V on a cluster": -0.67}, "agreement": "The slab's 3 methods with dispersion agree on the sign, and span 0.07 eV, or 9% of r²SCAN+rVV10's value. RPBE, without dispersion, has the same sign as r²SCAN+rVV10.", "zero_point_term_to_add_eV": {"r²SCAN+rVV10": 0.07}}, {"quantity": "reaction energy", "definition": "The energy of the products apart less that of the reactants apart. It's negative where the step releases energy. The surface after was relaxed from this path's end, and may not be in its lowest form.", "eV": {"r²SCAN+rVV10": -0.65, "CCSD(T) on a cluster": -0.52, "HSE06-D3(BJ)": -0.53, "rev-vdW-DF2": -0.59, "RPBE": -0.8, "ωB97M-V on a cluster": -0.57}, "agreement": "The slab's 3 methods with dispersion agree on the sign, and span 0.12 eV, or 18% of r²SCAN+rVV10's value. RPBE, without dispersion, has the same sign as r²SCAN+rVV10.", "zero_point_term_to_add_eV": {"r²SCAN+rVV10": 0.03}}, {"quantity": "reaction energy before anything leaves", "definition": "The energy of the path's end less that of the reactants apart.", "eV": {"r²SCAN+rVV10": -0.99, "CCSD(T) on a cluster": -0.84, "HSE06-D3(BJ)": -0.86, "rev-vdW-DF2": -0.89, "RPBE": -0.86, "ωB97M-V on a cluster": -0.88}, "agreement": "The slab's 3 methods with dispersion agree on the sign, and span 0.13 eV, or 13% of r²SCAN+rVV10's value. RPBE, without dispersion, has the same sign as r²SCAN+rVV10.", "zero_point_term_to_add_eV": {"r²SCAN+rVV10": 0.08}}, {"quantity": "desorption energy of what leaves", "definition": "The energy of the products apart less that of the path's end. It includes the surface's relaxation afterwards, and no barrier to it was searched for.", "eV": {"r²SCAN+rVV10": 0.33, "CCSD(T) on a cluster": 0.32, "HSE06-D3(BJ)": 0.32, "rev-vdW-DF2": 0.3, "RPBE": 0.06, "ωB97M-V on a cluster": 0.32}, "agreement": "The slab's 3 methods with dispersion agree on the sign, and span 0.03 eV, or 9% of r²SCAN+rVV10's value. RPBE, without dispersion, has the same sign as r²SCAN+rVV10.", "zero_point_term_to_add_eV": {"r²SCAN+rVV10": -0.05}}], "notes": ["A separate search over sites and conformers found no product of this equation alone that lies more than 0.05 eV below this path's.", "No rate is given, since the barrier or the vibrations that were calculated don't support one."], "states": {"about": "All of these are r²SCAN+rVV10's, unless a key names another method. An atom's number is its place in the cell, and a bonded neighbour is any atom within about 1.3 times the sum of the covalent radii, which at a saddle can be a mere contact. Energies count from the surface before the step, with any arriving gas far away. An imaginary wavenumber is from DFT's curvature along a direction that the optimiser's model gave, so its size is roughly a lower limit. Stiff vibrations are the harmonic ones above 1300 cm⁻¹, of the atoms around the reacting bonds alone. A slab's gap and edges are those of the whole thin slab at its k-points, surface states and underside included, so they aren't the material's own. Where a molecule has no bound empty level, its LUMO is a state of its box. The dipole is the whole cell's, and is positive where its positive end is on top. Bader's charges are from VASP's smooth valence density, in basins that critic2 found, and in tests lay up to 0.23 e from those of our DFT code (about 6% of Si's, and 10% of H's). ", "in_order": [{"state": "the surface before the step", "is": "a minimum", "lengths_Å": {"Ge85–N133": 1.84}, "stiff_vibrations_per_cm": [1520, 3386, 3456, 3561], "bonded_neighbours_Å": {"Ge85": "N99 1.81, N94 1.83, N79 1.83, N133 1.84", "N133": "H139 1.01, H136 1.02, Ge85 1.84"}, "bader_charges_e": {"Ge85": 2.17, "N133": -1.39}, "gap_eV": {"r²SCAN+rVV10": 3.7, "HSE06-D3(BJ)": 4.15}, "band_edges_from_the_vacuum_eV": {"r²SCAN+rVV10": {"highest_filled": -4.27, "lowest_empty": -0.57}, "HSE06-D3(BJ)": {"highest_filled": -4.89, "lowest_empty": -0.75}}, "dipole_e_Å": 0.73}, {"state": "the arriving gas", "is": "a molecule of HF", "lengths_Å": {"F160–H161": 0.92}, "stiff_vibrations_per_cm": [4055], "bonded_neighbours_Å": {"F160": "H161 0.92", "H161": "F160 0.92"}, "bader_charges_e": {"F160": -0.77, "H161": 0.77}, "homo_lumo_gap_eV": {"r²SCAN+rVV10": 9.72, "HSE06-D3(BJ)": 10.73}}, {"state": "the adsorbed complex", "is": "a minimum off the path, the lowest that was found with the gas whole, which may lie at another site", "energy_eV": -0.81, "lengths_Å": {"F160–H161": 1.02, "H161–N133": 1.47, "H161–Ge85": 2.59}, "stiff_vibrations_per_cm": [1574, 2170, 3409, 3478, 3533], "bonded_neighbours_Å": {"Ge85": "N99 1.80, N94 1.81, N79 1.83, N133 1.87", "N133": "H136 1.02, H139 1.02, Ge85 1.87", "F160": "H161 1.02", "H161": "F160 1.02"}, "bader_charges_e": {"Ge85": 2.17, "N133": -1.4, "F160": -0.81, "H161": 0.7, "sum over the atoms from the gas": -0.12}, "gap_eV": {"r²SCAN+rVV10": 3.91, "HSE06-D3(BJ)": 4.44}, "dipole_e_Å": 0.31}, {"state": "the path's start", "is": "a minimum", "energy_eV": -0.14, "lengths_Å": {"Ge85–F160": 1.96, "N133–H161": 1.02, "F160–H161": 2.24, "Ge85–N133": 2.04}}, {"state": "the saddle", "is": "a saddle", "energy_eV": 0.1, "lengths_Å": {"Ge85–F160": 1.83, "N133–H161": 1.02, "F160–H161": 2.44, "Ge85–N133": 2.54}, "angles_deg": {"H161–F160–Ge85": 86, "N133–Ge85–F160": 64, "F160–H161–N133": 75, "Ge85–N133–H161": 103}, "imaginary_wavenumber_per_cm": 231, "stiff_vibrations_per_cm": [1630, 1641, 3402, 3483, 3532, 3566], "bonded_neighbours_Å": {"Ge85": "N99 1.80, N94 1.83, N79 1.88, F160 1.83", "N133": "H139 1.01, H161 1.02, H136 1.02", "F160": "Ge85 1.83", "H161": "N133 1.02"}, "bader_charges_e": {"Ge85": 2.26, "N133": -1.26, "F160": -0.76, "H161": 0.42}, "gap_eV": {"r²SCAN+rVV10": 3.49, "HSE06-D3(BJ)": 4.12}, "dipole_e_Å": 0.7}, {"state": "the path's end", "is": "a minimum", "energy_eV": -0.99, "lengths_Å": {"Ge85–F160": 1.76, "N133–H161": 1.01, "F160–H161": 3.66, "Ge85–N133": 4.27}, "stiff_vibrations_per_cm": [1653, 1675, 3371, 3418, 3524, 3557], "bonded_neighbours_Å": {"Ge85": "F160 1.76, N99 1.80, N94 1.80, N79 1.81", "N133": "H161 1.01, H136 1.02, H139 1.02", "F160": "Ge85 1.76", "H161": "N133 1.01"}, "bader_charges_e": {"Ge85": 2.28, "N133": -1.29, "F160": -0.75, "H161": 0.42}, "gap_eV": {"r²SCAN+rVV10": 3.83, "HSE06-D3(BJ)": 4.31}, "dipole_e_Å": 0.6}, {"state": "the surface after the step", "is": "a minimum", "lengths_Å": {"Ge85–F160": 1.76}, "stiff_vibrations_per_cm": [3376], "bonded_neighbours_Å": {"Ge85": "F160 1.76, N99 1.80, N94 1.81, N79 1.81", "F160": "Ge85 1.76"}, "bader_charges_e": {"Ge85": 2.28, "F160": -0.75}, "gap_eV": {"r²SCAN+rVV10": 3.9, "HSE06-D3(BJ)": 4.39}, "band_edges_from_the_vacuum_eV": {"r²SCAN+rVV10": {"highest_filled": -4.5, "lowest_empty": -0.6}, "HSE06-D3(BJ)": {"highest_filled": -5.09, "lowest_empty": -0.7}}, "dipole_e_Å": 0.54}, {"state": "the leaving gas", "is": "a molecule of NH₃", "lengths_Å": {"N133–H161": 1.01}, "stiff_vibrations_per_cm": [1663, 1665, 3451, 3572, 3576], "bonded_neighbours_Å": {"N133": "H136 1.01, H161 1.01, H139 1.01", "H161": "N133 1.01"}, "bader_charges_e": {"N133": -1.24, "H161": 0.41}, "homo_lumo_gap_eV": {"r²SCAN+rVV10": 6.21, "HSE06-D3(BJ)": 6.75}}]}, "structures": {"about": "Positions in Å of the reacting groups and the atoms that hold them, with the vacuum along +z. The minima and saddles are r²SCAN+rVV10's. The slab is periodic in its plane, so two bonded atoms may be printed a cell apart.", "the path's start": "N79 1.96 1.36 11.58; Ge85 1.52 2.20 13.26; N94 2.26 3.86 13.21; N99 -0.24 2.37 12.94; N133 2.80 1.09 14.40; H136 3.61 0.72 13.90; H139 2.25 0.34 14.81; F160 0.92 2.33 15.12; H161 3.08 1.74 15.12", "the saddle": "N79 1.96 1.34 11.59; Ge85 1.51 2.16 13.21; N94 2.25 3.83 13.27; N99 -0.24 2.46 12.91; N133 3.19 0.90 14.63; H136 4.03 0.35 14.40; H139 2.49 0.27 15.00; F160 1.03 1.84 14.95; H161 3.42 1.55 15.37", "the path's end": "N79 1.98 1.34 11.49; Ge85 1.55 2.23 13.01; N94 2.23 3.88 13.24; N99 -0.23 2.39 13.00; N133 4.04 2.33 16.48; H136 4.69 1.55 16.34; H139 3.17 2.04 16.02; F160 2.07 1.34 14.45; H161 3.85 2.37 17.47"}, "notes_on_the_results": {"doubts": ["The path's start lies 0.67 eV above the adsorbed complex. No path up to it was converged, so a higher saddle may lie there.", "At the path's start F160–H161 parted already. No saddle was located for that, and one may lie higher."]}, "run_times": ["search for the step's paths with the learned potential PET-MAD and D3(BJ) (161 atoms): 5,971 s on 16 vCPUs (AMD EPYC).", "starts for a second search with the learned potential PET-MAD and D3(BJ) (161 atoms): 444 s on 8 vCPUs (AMD EPYC).", "searches for saddles and their ends with a learned potential, and not DFT (161 atoms): 160 s on one shared H100.", "single points on a second search's paths with the learned potential PET-MAD and D3(BJ) (161 atoms): 178 s on 4 vCPUs (AMD EPYC).", "search for the lowest product with the learned potential PET-MAD and D3(BJ) (161 atoms): 524 s on 16 vCPUs (AMD EPYC).", "first guesses at the step's saddles with the learned potential PET-MAD and D3(BJ) (161 atoms): 507 s on 16 vCPUs (AMD EPYC).", "relaxations with a learned potential, and not DFT (157 atoms): 25 s on one shared H100.", "checks of the proposed structures with the learned potential PET-MAD and D3(BJ) (161 atoms): 79 s on 8 vCPUs (AMD EPYC).", "search for adsorbed complexes with the learned potential PET-MAD and D3(BJ) (161 atoms): 851 s on 16 vCPUs (Intel Xeon).", "single points of a molecule or a capped cluster in HSE06-D3(BJ), ωB97M-V, r²SCAN+rVV10, in a triple-zeta basis, in PySCF, 7 runs (2 to 15 atoms): 10 to 75 s each on 8 vCPUs (AMD EPYC).", "CCSD(T) of a molecule or a capped cluster in a triple-zeta basis, with MP2 in a quadruple-zeta one, in PySCF, 7 runs (2 to 15 atoms): 6 to 345 s each on 8 vCPUs (AMD EPYC)."]}